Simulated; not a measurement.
{"material": "amorphous Bi₄₆Ga₄₀Te₁₄ oxide", "nominal_atomic_percent": {"Bi": 17.9, "Ga": 15.56, "O": 61.09, "Te": 5.45}, "how_its_cells_were_made": "The learned potential PET-MAD-S 1.6 cooled 6 melts of about 101 atoms (starting temperature 3500 to 4000 K) at 77 to 89 K/ps, with its pressure corrected to DFT's, to 45% of their starting temperature, and then to 300 K in a few ps. VASP, in r²SCAN+rVV10 without spin, then relaxed each glass's atoms and volume at 0 K. Springs kept the hot anions from pairing. So fast a quench leaves more disorder than a real glass has, and the composition may really crystallise or unmix.", "cells": 6, "density": {"method": "The volume that VASP's r²SCAN+rVV10 gave after the learned potential's quench.", "known_error": "It was 4% from the measured density (root mean square) in 45 oxide glasses and dense films.", "g_per_cm3": 6.8}, "thermal_conductivity": {"method": "Calculated by the harmonic theory of Allen and Feldman, in r²SCAN+rVV10 without spin, by our plane-wave PAW DFT code. That relaxed each cell's atoms again at its volume, to 0.003 eV/Å, and found its force constants by perturbation theory, at 500 eV and Γ. They were interpolated to 4×4×4 wavevectors, with the long-ranged forces of the Born charges. A mode's diffusivity sums its couplings to the others by the heat flux, and we gave that sum's delta function a Gaussian's standard deviation of 0.83 to 0.9 meV, which is four spacings of the lower half of the modes. The modes have Bose–Einstein statistics, and the structure is frozen at every temperature. Anharmonicity, the long free paths of sound waves, any electrons' heat and a film's interfaces are left out.", "known_error": "It usually reads low, and it failed its check on films. For about 55 bulk oxide glasses at room temperature, it gave a median 0.8 of the measured value, and 0.65 to 1.1 for eight in ten. About a quarter of those were measured as diffusivities, which we multiplied by our own heat capacities. For 19 oxide and nitride films the median was 0.8 too, but that range was 0.5 to 1.6, and it predicted the changes between one laboratory's films no better than assuming none. In–Zn and In–Ga–Zn oxides read 0.45 to 0.75, and no oxide of Hf or Zr could be checked. Other temperatures are nearly unchecked, and the cold values can be much lower still, as Si₃N₄'s was at 100 K.", "numerical_tests": "In tests on three to fourteen oxide cells each, other k-points, a higher cutoff or HSE06 moved the value at 300 K by under 2%. Twice the atoms moved Al₂O₃'s by 2%, and SiO₂'s by −1 ± 8%. VASP's force constants, with our own sum, agreed within 3% in two cells.", "at_300_k_w_per_m_k": 0.479, "its_standard_error_over_the_cells": 0.01, "by_cell_at_300_k_w_per_m_k": {"1": 0.464, "2": 0.439, "3": 0.493, "4": 0.507, "5": 0.493, "6": 0.475}, "thermal_diffusivity_at_300_k_mm2_per_s": 0.231, "by_temperature_w_per_m_k": {"100 K": 0.274, "150 K": 0.354, "200 K": 0.411, "250 K": 0.45, "300 K": 0.479, "400 K": 0.513, "500 K": 0.533, "600 K": 0.544}}, "minimum_thermal_conductivity": {"method": "Cahill and Pohl's formula, for comparison, with the speeds of sound from Voigt's averages of VASP's r²SCAN+rVV10 elastic constants. For those a learned potential proposed how the ions follow a strain.", "known_error": "For about 75 oxides and nitrides, the value at 300 K was a median 1.0 times the measured one, and 0.7 to 1.6 for eight in ten. Such cells' Young's moduli average about a fifth under the measured ones, so the speeds are probably a tenth low.", "longitudinal_and_transverse_speeds_km_per_s": [3.14, 1.72], "at_300_k_w_per_m_k": 0.56, "at_high_temperature_w_per_m_k": 0.58}, "thermodynamics": {"method": "Our harmonic sums over the same r²SCAN+rVV10 modes of our DFT code, at constant volume.", "known_error": "They weren't checked against measurements. They leave out anharmonicity, expansion, the glass transition and the configurational entropy.", "heat_capacity_j_per_g_k": {"100 K": 0.155, "150 K": 0.211, "200 K": 0.252, "250 K": 0.283, "300 K": 0.305, "400 K": 0.333, "500 K": 0.349, "600 K": 0.359}, "vibrational_entropy_at_300_k_j_per_k_and_mole_of_atoms": 25.1, "zero_point_energy_mev_per_atom": 59.3}, "vibrations": {"method": "Our sums over the same harmonic r²SCAN+rVV10 modes and Allen–Feldman diffusivities of our DFT code, with the cells pooled. A participation ratio is 1 where all atoms share a mode's energy equally.", "known_error": "They weren't checked against measurements. In four cells of various glasses, VASP's wavenumbers agreed within about 5 cm⁻¹ (root mean square). So small a cell describes the lowest band poorly, and overstates a localised mode's participation ratio.", "columns": ["per cent of the modes", "their mean diffusivity in mm²/s", "per cent of the conductivity at 300 K", "their mean participation ratio at Γ", "per cent of the infrared intensity at Γ, by the Born charges of every cell"], "by_wavenumber_per_cm": {"0 to 50": [5.7, 0.419, 13.0, 0.21, 0.5], "50 to 100": [12.5, 0.262, 17.6, 0.24, 2.0], "100 to 150": [11.1, 0.224, 13.2, 0.35, 3.6], "150 to 200": [9.7, 0.219, 11.0, 0.37, 5.1], "200 to 250": [8.7, 0.229, 9.9, 0.34, 8.2], "250 to 300": [7.3, 0.211, 7.3, 0.3, 7.6], "300 to 350": [6.1, 0.205, 5.6, 0.27, 9.7], "350 to 400": [5.1, 0.198, 4.3, 0.2, 8.4], "400 to 450": [5.0, 0.203, 3.9, 0.19, 9.4], "450 to 500": [4.8, 0.217, 3.7, 0.2, 10.4], "500 to 550": [4.6, 0.204, 3.1, 0.18, 7.5], "550 to 600": [4.0, 0.171, 2.1, 0.15, 7.1], "600 to 650": [4.3, 0.166, 1.9, 0.14, 7.4], "650 to 700": [4.7, 0.179, 2.1, 0.17, 7.0], "700 to 750": [3.7, 0.149, 1.2, 0.13, 3.7], "750 to 800": [2.1, 0.045, 0.2, 0.06, 1.6], "800 to 850": [0.7, 0.023, 0.0, 0.03, 0.8]}}, "dielectric_response": {"method": "Perturbation theory in r²SCAN+rVV10 by our DFT code, on a shifted 2×2×2 mesh, with the ions' part from the harmonic modes at Γ. One soft mode can dominate that part in a cell, so these are medians over every cell.", "known_error": "These weren't themselves checked against measurements. In 356 oxide cells both constants were a median 2% above those of a method in VASP, whose static constant erred by about 25% against measured oxides. That one was 1.6 to 1.8 times too high for five of nine films with much La or Zr, and only 0.4 to 0.6 of the four highest measured constants, those of Nb₂O₅, SrTa₂O₆, LaLuO₃ and a bismuth borate.", "electronic_dielectric_constant": 4.42, "static_dielectric_constant": 19.6, "mean_born_charges_e": {"Bi": 3.94, "Ga": 3.0, "O": -2.25, "Te": 3.71}}, "run_times": ["r²SCAN+rVV10 relaxation, perturbation theory with a field and Allen–Feldman sums in our DFT code, 6 runs (98 to 103 atoms): 519 to 922 s each on 16 vCPUs (AMD EPYC)."]}